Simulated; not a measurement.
{"formula": "KMo(SO4)2", "space_group": "P-3", "property": "electric field gradients and quadrupole couplings", "method": {"name": "r²SCAN+U (U = 2.7 eV on Mo)", "program": "dft", "known_error": "In our tests on 74 crystals, none a known magnet or with a U, 83 quadrupole couplings lay typically 10% from the measured ones, but small ones can be far off, and in four salts with nearly degenerate d orbitals Fe's Mössbauer splittings were mostly 1.6 to 3 times too large."}, "notes": ["The gradients are for atoms at rest. Vzz is the tensor's principal value of largest size. A coupling is the size of eQVzz/h, for the isotope's tabulated quadrupole moment Q (Stone, IAEA, INDC(NDS)-0833, 2021). A site's number counts its element's sites in the structure's order.", "The gradients are those of the magnetic state, whose order, uneven filling of the orbitals or slight distortion can give a site a gradient or an asymmetry that the structure's symmetry forbids. Where it makes a site's atoms differ, the largest is given. An NQR line leaves out the hyperfine field of that order, which would split it.", "The remaining notes are on the crystal's structure and ground state.", "The gap in r²SCAN+U may be too narrow, but a U on Mo or W can also open a gap in a crystal that is really a metal.", "r²SCAN+U can choose the wrong magnetic order, or give one to a crystal that really has none."], "caution": "The crystal's structure or ground state is in some doubt; see the notes after the results.", "structure": {"cell": {"a": 4.876, "c": 8.154}, "sites": [["K", "1a", 0, 0, 0], ["Mo", "1b", 0, 0, 0.5], ["S", "2d", "1/3", "2/3", 0.2771], ["O", "2d", "1/3", "2/3", 0.0995], ["O", "6g", 0.0603, 0.3672, 0.3395]], "relaxed_in": "r²SCAN+U (U = 2.7 eV on Mo)", "starting_structure": "a calculated one from the Alexandria database"}, "values": {"sites": {"K": {"Vzz_1e21_V_per_m2": 1.9, "asymmetry": 0.0, "Vzz_axis": "along c", "isotope": "39K", "quadrupole_coupling_size_MHz": 2.77, "highest_NQR_line_MHz": 1.39}, "Mo": {"Vzz_1e21_V_per_m2": -2.85, "asymmetry": 0.0, "isotope": "95Mo", "quadrupole_coupling_size_MHz": 1.52, "highest_NQR_line_MHz": 0.455}, "S": {"Vzz_1e21_V_per_m2": -3.44, "asymmetry": 0.0, "isotope": "33S", "quadrupole_coupling_size_MHz": 5.78, "highest_NQR_line_MHz": 2.89}, "O1": {"Vzz_1e21_V_per_m2": 12.7, "asymmetry": 0.0, "isotope": "17O", "quadrupole_coupling_size_MHz": 7.88, "highest_NQR_line_MHz": 2.37}, "O2": {"Vzz_1e21_V_per_m2": 14.4, "asymmetry": 0.18, "isotope": "17O", "quadrupole_coupling_size_MHz": 8.93, "highest_NQR_line_MHz": 2.66}}}, "ground_state": {"method": "r²SCAN+U", "program": "dft", "energy_above_hull_meV_per_atom": 0, "magnetic_order": "ferromagnetic", "kind_of_order_is_decided_in_this_method": false}, "notes_on_the_results": {"notes": ["The remaining notes are on the crystal's structure and ground state.", "The magnetic order is undecided, since the lowest states are too close to rank with confidence."]}, "run_times": {"this_property": ["r²SCAN+U single point with electric field gradients (12 atoms, 8×8×8 k-mesh, spin-polarised): 18 s on 16 vCPUs (Intel Xeon)."]}}